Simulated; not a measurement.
{"formula": "Zn0.375Mg0.625Al2O4", "space_group": "Fd-3m", "property": "random alloy", "of": {"alloy": "Zn1-xMgxAl2O4", "x": 0.625}, "method": {"name": "r²SCAN on a special quasirandom cell of 112 atoms, at 0 K and without the entropy of mixing; the gap is HSE06's without spin–orbit coupling, self-consistent on one k-point, plus what a dense mesh adds in the end members, and with degenerate band edges averaged", "program": "The DFT code, and icet 4.0 for the arrangement", "known_error": "In our tests on 19 crystals other than halides to which it gave over 6 eV, HSE06 missed the measured gap, mostly an edge of absorption, by 0.65 eV on average, and was usually too narrow; in 15 alloys, mostly of tetrahedral semiconductors, its bowing was 0.2 eV off on average."}, "notes": ["In our tests two codes' mixing energies differed by up to 1.3 meV per atom, which here would be 0.04 eV in the interaction parameter.", "The distances are means over each shared site's 4 nearest atoms.", "The formation energy is relative to hcp Mg, hcp Zn, fcc Al and O₂ molecules.", "Our list of phases has no other structure of this formula, so none was compared."], "caution": "Some of these results are doubtful; see the notes after them.", "structure": {"origin_choice": 2, "cell": {"a": 8.083}, "sites": [[{"Zn": 0.375, "Mg": 0.625}, "8a", 0.125, 0.125, 0.125], ["Al", "16d", 0.5, 0.5, 0.5], ["O", "32e", 0.2638, 0.2638, 0.2638]], "relaxed_in": "r²SCAN", "starting_structure": "one between the relaxed ZnAl2O4 and MgAl2O4, both begun in the structure of ZnAl2O4, which is a measured one from the Crystallography Open Database"}, "values": {"band_gap_eV": 6.6, "band_gap_with_spin_orbit_eV": 6.59, "gap_type": null, "valence_top_at": "Γ", "conduction_bottom_at": "Γ", "bowing_at_this_x_eV": 0.59, "end_members_gaps_in_this_structure_eV": {"ZnAl2O4": 5.99, "MgAl2O4": 7.18}, "mixing_energy_meV_per_atom": -0.7, "interaction_parameter_eV_per_shared_site": -0.022, "formation_energy_eV_per_atom": -3.121, "density_g_per_cm3": 3.97, "volume_Å3_per_atom": 9.43, "volume_above_vegards_law_percent": 0.0, "mean_nearest_neighbour_distances_Å": {"Zn–O": 1.95, "Mg–O": 1.94}}, "ground_state": {"method": "r²SCAN", "program": "dft", "energy_above_hull_meV_per_atom": 0}, "notes_on_the_results": {"notes": ["The direct and indirect gaps are too close to tell which is the smaller.", "The structure is the supercell's average, in ZnAl2O4's symmetry, and the atoms lie up to 0.01 Å from its sites. A learned potential took the relaxation's first steps, and DFT finished it."]}, "run_times": {"this_property": ["r²SCAN single point, 6 runs (14 atoms): from 4 s (4×4×4 k-mesh, spin-polarised) to 17 s (4×4×4 k-mesh) on 4 vCPUs, summing to 48 s.", "r²SCAN relaxation, 2 runs (14 atoms, 4×4×4 k-mesh, 5 steps): 6 to 11 s each on 4 vCPUs.", "r²SCAN relaxation (112 atoms, 2×2×2 k-mesh, 4 steps): 55 s on 16 vCPUs (AMD EPYC).", "r²SCAN single point with band energies, 6 runs (14 atoms): from 4 s (4×4×4 k-mesh, bands at 32 k-points) to 15 s (2×2×2 k-mesh, bands at 2 k-points) on 4 vCPUs, summing to 44 s.", "r²SCAN single point with band energies (112 atoms, 1 k-point, bands at 13 k-points): 59 s on 16 vCPUs (AMD EPYC).", "The learned potential PET-MAD, first guess at the structure, which DFT may not use (14 atoms): 21 s on 4 vCPUs (AMD EPYC).", "The learned potential PET-MAD, relaxations of the shaken end members, with the choice of their supercell (112 atoms): 92 s on 4 vCPUs (AMD EPYC).", "HSE06 single point with band energies, 4 runs (14 atoms, bands at 2 k-points): from 10 s to 19 s (both of those: 4×4×4 k-mesh) on 16 vCPUs (AMD EPYC), summing to 55 s.", "icet and the learned potential PET-MAD, search for a special quasirandom structure, and its relaxation to start DFT from (112 atoms): 26 s on 4 vCPUs (Intel Xeon).", "r²SCAN+SOC single point with band energies, 2 runs (14 atoms, 2×2×2 k-mesh, bands at 2 k-points): 8 to 29 s each on 4 vCPUs (AMD EPYC).", "HSE06 single point with unfolded bands (112 atoms, 1 k-point, bands at 2 k-points): 13 min on 16 vCPUs (AMD EPYC).", "Together these used 4.6 vCPU-hours.", "Its runs, timed or not, include those on its pure end members."]}}